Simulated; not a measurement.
{"formula": "La4GeSe2S", "space_group": "Imma", "property": "band gap", "method": {"name": "HSE06, without phonons or spin–orbit coupling", "program": "dft", "known_error": "In our tests HSE06 closed several narrow gaps, of up to 0.3 eV, and an optical one of 0.75 eV. A zero can also be false where the real crystal has a lower symmetry."}, "notes": ["The calculation keeps the crystal's symmetry, so it could miss a gap that needs orbitals or charges to order, or atoms to pair."], "structure": {"cell": {"a": 8.592, "b": 8.62, "c": 12.167}, "sites": [["La", "8h", 0, 0.0073, 0.7542], ["La", "8i", 0.2441, 0.25, 0.9967], ["Ge", "4a", 0, 0, 0], ["Se", "4b", 0, 0, 0.5], ["Se", "4c", 0.25, 0.25, 0.25], ["S", "4d", 0.25, 0.25, 0.75]], "relaxed_in": "r²SCAN+rVV10", "starting_structure": "a calculated one from the Alexandria database"}, "values": {"band_gap_eV": 0.0}, "ground_state": {"method": "r²SCAN+rVV10", "program": "dft", "energy_above_hull_meV_per_atom": 9, "band_gap_eV": 0.0, "magnetic_order": "none"}, "run_times": {"this_property": ["HSE06 single point with band energies (16 atoms, 48 k-points, bands at 11 k-points): 52 s on 32 vCPUs (AMD EPYC)."]}}